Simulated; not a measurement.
{"formula": "SrCaNF", "space_group": "R3m", "property": "elastic stiffness", "method": {"name": "r²SCAN, from the stresses under strains of about 1% with the atoms relaxed, at 0 K", "program": "dft", "known_error": "In our tests of r²SCAN on semiconductors and insulators without moments, the bulk modulus was typically 6% from the measured one (167 crystals), and the shear modulus 4%, mostly too high (57)."}, "notes": ["The constants are the independent ones, in Voigt's notation, with x along a and y in the plane of a and b.", "The first three moduli are a polycrystal's, as Hill's means of Reuss's and Voigt's bounds, and they give the sound speeds and the Debye temperature. The hydrostatic bulk modulus is a single crystal's, in the limit of zero pressure. The minimum conductivity is Cahill's estimate of what vibrations alone would carry in the same solid fully disordered, at high temperature, and isn't the crystal's.", "An elastically stable crystal can still have unstable vibrations.", "The remaining notes are on the crystal's structure and ground state.", "The gap in r²SCAN is typically 20 to 30% too narrow, by our tests."], "caution": "Some of these results are doubtful; see the notes after them.", "structure": {"cell": {"a": 3.575, "c": 18.539}, "sites": [["Sr", "3a", 0, 0, 0], ["Ca", "3a", 0, 0, 0.1896], ["N", "3a", 0, 0, 0.5899], ["F", "3a", 0, 0, 0.7687]], "relaxed_in": "r²SCAN", "starting_structure": "a calculated one from the Alexandria database"}, "values": {"bulk_modulus_GPa": 62.9, "shear_modulus_GPa": 22.0, "young_modulus_GPa": 59.1, "poisson_ratio": 0.34, "elastically_stable": true, "elastic_constants_GPa": {"C11": 134, "C12": 45.9, "C13": 17.4, "C33": 138, "C44": 5.3, "C14": 1.3}, "density_g_per_cm3": 3.9, "hydrostatic_bulk_modulus_GPa": 62.7, "bulk_modulus_bounds_GPa": [62.7, 63.1], "shear_modulus_bounds_GPa": [11.3, 32.7], "universal_anisotropy_index": 9.5, "bulk_over_shear_modulus": 2.86, "young_moduli_along_x_y_z_GPa": [117, 117, 134], "linear_compressibilities_along_x_y_z_per_TPa": [4.96, 4.96, 6.01], "longitudinal_sound_speed_km_per_s": 4.86, "transverse_sound_speed_km_per_s": 2.37, "mean_sound_speed_km_per_s": 2.67, "debye_temperature_K": 308, "minimum_lattice_thermal_conductivity_W_per_m_K": 0.81}, "ground_state": {"method": "r²SCAN", "program": "dft", "energy_above_hull_meV_per_atom": 72, "magnetic_order": "none"}, "notes_on_the_results": {"notes": ["The crystal is so anisotropic that its polycrystal's shear modulus, and what follows from that, is only a rough guide."]}, "run_times": {"this_property": ["r²SCAN relaxation in a fixed cell for the elastic constants, 5 runs (4 atoms, 256 k-points): from 6 s (1 step) to 17 s (5 steps) on 4 vCPUs (AMD EPYC), summing to 69 s."]}}